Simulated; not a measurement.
{"formula": "Ti2Ni4GaAl", "space_group": "P-3m1", "property": "orbital make-up of the electronic states", "method": {"name": "r²SCAN, with Löwdin's projections of the states", "program": "our DFT code", "known_error": "In our tests on 61 crystals, our DFT code and VASP agreed within 0.05 eV on a centre and 1 point on a share nine times in ten, but another choice of orbitals often changes a share by 10 to 60% of itself, and typically moves a centre by 0.1 eV, or by 0.3 for an early metal's d and 0.7 for a metal's p."}, "notes": ["Our DFT code projects the states on free atoms' orbitals, made orthogonal by Löwdin's method, and our own script averages over energy, so counts and shares are approximate.", "A shell's centre is the mean energy of the middle 80% of its filled states, over all its element's atoms, and its marks are the means around their 10% and 90% points. Its count includes its share of the bonds, so a formally empty shell has one too.", "Energies are from the Fermi level, and states are counted down to −12 eV, or −17 for Ti 3d, Ga 4s, Ga 4p and Al 3p. A shell may have gaps between its marks, so its centre is a mean and needn't be a level. Weight in a distant band can pull a mark far out, and the centre too.", "Densities of states are of both spins, and are converged to about 5%, except beside narrow peaks and in dips. Those at the Fermi level are averaged over about 0.1 eV, so beside a steep edge they take in its tail.", "The rest of the states lies in shells that aren't named, such as most elements' outer s, or in no orbital, as between the atoms. Most metals' empty p shells aren't projected on, so their neighbours' counts and shares take in part of that weight."], "structure": {"cell": {"a": 3.982, "c": 7.591}, "sites": [["Ti", "2d", "1/3", "2/3", 0.2498], ["Ni", "2d", "1/3", "2/3", 0.5858], ["Ni", "2d", "1/3", "2/3", 0.9125], ["Ga", "1a", 0, 0, 0], ["Al", "1b", 0, 0, 0.5]], "relaxed_in": "r²SCAN", "starting_structure": "a calculated one from the Open Quantum Materials Database"}, "values": {"filled_shells": {"Ti 3d": {"electrons_per_atom": 2.8, "centre_eV": -1.98, "lower_mark_eV": -4.5, "upper_mark_eV": -0.3}, "Ni 3d": {"electrons_per_atom": 8.8, "centre_eV": -2.19, "lower_mark_eV": -3.5, "upper_mark_eV": -1.0}, "Ga 4s": {"electrons_per_atom": 1.3, "centre_eV": -7.24, "lower_mark_eV": -9.0, "upper_mark_eV": -2.8}, "Ga 4p": {"electrons_per_atom": 2.7, "centre_eV": -3.3, "lower_mark_eV": -5.9, "upper_mark_eV": -0.4}, "Al 3p": {"electrons_per_atom": 2.6, "centre_eV": -3.14, "lower_mark_eV": -6.0, "upper_mark_eV": -0.4}}, "states_at_the_fermi_level_per_eV_per_atom": 0.66, "mean_states_per_eV_per_atom_in_ranges_from_the_fermi_level": {"−1.5 to 0 eV": 1.15, "−0.3 to 0 eV": 0.83, "0 to 0.3 eV": 0.44, "0 to 1.5 eV": 0.5}, "shares_at_the_fermi_level_percent": {"Ti 3d": 37, "Ni 3d": 31, "Al 3p": 11, "Ga 4p": 10, "the rest": 11}, "states_at_the_fermi_level_per_eV_per_atom_of_its_element": {"Ti 3d": 0.99, "Ni 3d": 0.41, "Ga 4s": 0.02, "Ga 4p": 0.51, "Al 3p": 0.56}}, "ground_state": {"method": "r²SCAN", "program": "our DFT code", "energy_above_hull_meV_per_atom": 53, "magnetic_order": "none"}, "notes_on_the_results": {"notes": ["Within 1.5 eV of the Fermi level the density of states, per eV and atom and averaged over about 0.1 eV, is highest (1.89) at −1.10 eV. Within 1.5 eV of the Fermi level it is lowest (0.28) at +0.35 eV."]}, "run_times": {"this_property": ["Our DFT code, r²SCAN single point with density of states (8 atoms, 500 k-points, 3,249-point k-mesh for the density of states): 20 s on 16 vCPUs (Intel Xeon)."]}}